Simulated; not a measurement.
{"series": "The ions of HfCp₃₋ₙHₙ, in the gas", "what_changes": "the number of Cp ligands that H replaces, n", "about": "These values are gathered from the members' own records, and the series may have further members that aren't given here. A pair of members is compared in the methods that have both. The methods disagree on it if two put it in opposite orders, each by more than any stated margin, and it's otherwise too close to tell if one is within that margin. Signs are counted likewise. A percentage is null where the mean size is within the margin. Agreement between methods doesn't show that they're right.", "quantities": [{"quantity": "the vertical ionisation energy, in eV", "methods_and_checks": ["Single points in PySCF, in a triple-zeta basis with diffuse functions (quadruple zeta for CCSD(T)), on ωB97X-D3(BJ) structures, with a shared spin–orbit shift and, unless the value is vertical, zero-point energy. A member may never have been made. The check that follows covers only the members that are marked as within it. On 24 measured vertical ionisation energies of transition metals' compounds (d⁰ and d¹⁰ halides and oxides, metallocenes and two carbonyls), ωB97M-V is off by a mean of 0.22 eV (2.3%), which passes the limit of 5% that was set beforehand, as do its trends."], "members": [{"member": "HfCp2H", "ωB97M-V": 5.7, "PBE0-D3(BJ)": 5.75, "r²SCAN-D4": 5.87, "B2GP-PLYP-D3(BJ)": 5.69}, {"member": "HfCpH2", "ωB97M-V": 6.61, "PBE0-D3(BJ)": 6.67, "r²SCAN-D4": 6.8, "B2GP-PLYP-D3(BJ)": 6.61, "CCSD(T)": 6.64}, {"member": "HfH3", "ωB97M-V": 7.7, "PBE0-D3(BJ)": 7.78, "r²SCAN-D4": 7.91, "B2GP-PLYP-D3(BJ)": 7.74, "CCSD(T)": 7.69}], "agreement": {"margin": 0.05, "all methods": {"on_each_member's_sign": {"agree": 3, "disagree": 0}, "on_each_pair's_order": {"agree": 3, "disagree": 0}}, "PBE0-D3(BJ) against ωB97M-V": {"on_each_member's_sign": {"agree": 3, "disagree": 0}, "on_each_pair's_order": {"agree": 3, "disagree": 0}, "mean_difference": 0.0633, "mean_absolute_difference_as_percent_of_the_mean_size": 0.9, "mean_absolute_difference_in_changes_between_members_as_percent_of_their_mean_size": 1.5}, "r²SCAN-D4 against ωB97M-V": {"on_each_member's_sign": {"agree": 3, "disagree": 0}, "on_each_pair's_order": {"agree": 3, "disagree": 0}, "mean_difference": 0.19, "mean_absolute_difference_as_percent_of_the_mean_size": 2.8, "mean_absolute_difference_in_changes_between_members_as_percent_of_their_mean_size": 2.0}, "B2GP-PLYP-D3(BJ) against ωB97M-V": {"on_each_member's_sign": {"agree": 3, "disagree": 0}, "on_each_pair's_order": {"agree": 3, "disagree": 0}, "mean_difference": 0.01, "mean_absolute_difference_as_percent_of_the_mean_size": 0.2, "mean_absolute_difference_in_changes_between_members_as_percent_of_their_mean_size": 2.5}, "CCSD(T) against ωB97M-V": {"on_each_member's_sign": {"agree": 2, "disagree": 0}, "on_each_pair's_order": {"agree": 1, "disagree": 0}, "mean_difference": 0.01, "mean_absolute_difference_as_percent_of_the_mean_size": 0.3, "mean_absolute_difference_in_changes_between_members_as_percent_of_their_mean_size": 3.7}}}, {"quantity": "the adiabatic ionisation energy, in eV", "methods_and_checks": ["Single points in PySCF, in a triple-zeta basis with diffuse functions (quadruple zeta for CCSD(T)), on ωB97X-D3(BJ) structures, with a shared spin–orbit shift and, unless the value is vertical, zero-point energy. A member may never have been made. Each ion has the lowest form that any start reached. Other isomers weren't searched for, and may lie lower. The check that follows covers only the members that are marked as within it. On 23 measured adiabatic ionisation energies of transition metals' compounds (small oxides, carbonyls, Cp compounds and three monofluorides), ωB97M-V is off by a mean of 0.22 eV (2.9%), which passes the limit of 5% that was set beforehand, as do its trends."], "members": [{"member": "HfCp2H", "ωB97M-V": 5.65, "PBE0-D3(BJ)": 5.67, "r²SCAN-D4": 5.78, "B2GP-PLYP-D3(BJ)": 5.64}, {"member": "HfCpH2", "ωB97M-V": 6.32, "PBE0-D3(BJ)": 6.3, "r²SCAN-D4": 6.4, "B2GP-PLYP-D3(BJ)": 6.32, "CCSD(T)": 6.37}, {"member": "HfH3", "ωB97M-V": 7.31, "PBE0-D3(BJ)": 7.35, "r²SCAN-D4": 7.45, "B2GP-PLYP-D3(BJ)": 7.31, "CCSD(T)": 7.31}], "agreement": {"margin": 0.05, "all methods": {"on_each_member's_sign": {"agree": 3, "disagree": 0}, "on_each_pair's_order": {"agree": 3, "disagree": 0}}, "PBE0-D3(BJ) against ωB97M-V": {"on_each_member's_sign": {"agree": 3, "disagree": 0}, "on_each_pair's_order": {"agree": 3, "disagree": 0}, "mean_difference": 0.0133, "mean_absolute_difference_as_percent_of_the_mean_size": 0.4, "mean_absolute_difference_in_changes_between_members_as_percent_of_their_mean_size": 3.6}, "r²SCAN-D4 against ωB97M-V": {"on_each_member's_sign": {"agree": 3, "disagree": 0}, "on_each_pair's_order": {"agree": 3, "disagree": 0}, "mean_difference": 0.117, "mean_absolute_difference_as_percent_of_the_mean_size": 1.8, "mean_absolute_difference_in_changes_between_members_as_percent_of_their_mean_size": 3.6}, "B2GP-PLYP-D3(BJ) against ωB97M-V": {"on_each_member's_sign": {"agree": 3, "disagree": 0}, "on_each_pair's_order": {"agree": 3, "disagree": 0}, "mean_difference": -0.00333, "mean_absolute_difference_as_percent_of_the_mean_size": 0.1, "mean_absolute_difference_in_changes_between_members_as_percent_of_their_mean_size": 0.6}, "CCSD(T) against ωB97M-V": {"on_each_member's_sign": {"agree": 2, "disagree": 0}, "on_each_pair's_order": {"agree": 1, "disagree": 0}, "mean_difference": 0.025, "mean_absolute_difference_as_percent_of_the_mean_size": 0.4, "mean_absolute_difference_in_changes_between_members_as_percent_of_their_mean_size": 5.1}}}, {"quantity": "the adiabatic electron affinity, in eV", "methods_and_checks": ["Single points in PySCF, in a triple-zeta basis with diffuse functions (quadruple zeta for CCSD(T)), on ωB97X-D3(BJ) structures, with a shared spin–orbit shift and, unless the value is vertical, zero-point energy. A member may never have been made. Each ion has the lowest form that any start reached. Other isomers weren't searched for, and may lie lower. The check that follows covers only the members that are marked as within it. On 36 measured adiabatic electron affinities of transition metals' compounds (mostly oxides and carbonyls, with only two halides), ωB97M-V is off by a mean of 0.20 eV (9.8%), which passes the limit of 12% that was set beforehand, as do its trends."], "members": [{"member": "HfCp2H", "note": "The methods disagree on the spin of HfCp2H⁻: the singlet is lower in B2GP-PLYP-D3(BJ), by up to 0.05 eV. The relaxed HfCp2H⁻ is taken as the triplet in every method. HfCp2H⁻ holds its electron so weakly that more diffuse functions might bind it markedly more.", "ωB97M-V": 0.1, "PBE0-D3(BJ)": 0.25, "r²SCAN-D4": 0.32, "B2GP-PLYP-D3(BJ)": 0.15}, {"member": "HfCpH2", "note": "The methods disagree on the spin of HfCpH2⁻: the triplet is lower in PBE0-D3(BJ) and r²SCAN-D4, by up to 0.13 eV. The relaxed HfCpH2⁻ is taken as the singlet in every method.", "ωB97M-V": 0.37, "PBE0-D3(BJ)": 0.38, "r²SCAN-D4": 0.39, "B2GP-PLYP-D3(BJ)": 0.43, "CCSD(T)": 0.52}, {"member": "HfH3", "note": "It's within the check. The triplet of HfH3⁻ lies too close to its singlet to be sure of its spin. In the reference determinant of CCSD(T), HfH3⁻ is a mixture of spins (⟨S²⟩ is 0.38, against 0.00 for a pure singlet), which makes CCSD(T) less sure.", "ωB97M-V": 0.44, "PBE0-D3(BJ)": 0.51, "r²SCAN-D4": 0.61, "B2GP-PLYP-D3(BJ)": 0.49, "CCSD(T)": 0.63}], "agreement": {"margin": 0.05, "all methods": {"on_each_member's_sign": {"agree": 3, "disagree": 0}, "on_each_pair's_order": {"agree": 3, "disagree": 0}}, "PBE0-D3(BJ) against ωB97M-V": {"on_each_member's_sign": {"agree": 3, "disagree": 0}, "on_each_pair's_order": {"agree": 3, "disagree": 0}, "mean_difference": 0.0767, "mean_absolute_difference_as_percent_of_the_mean_size": 25.3, "mean_absolute_difference_in_changes_between_members_as_percent_of_their_mean_size": 41.2}, "r²SCAN-D4 against ωB97M-V": {"on_each_member's_sign": {"agree": 3, "disagree": 0}, "on_each_pair's_order": {"agree": 3, "disagree": 0}, "mean_difference": 0.137, "mean_absolute_difference_as_percent_of_the_mean_size": 45.1, "mean_absolute_difference_in_changes_between_members_as_percent_of_their_mean_size": 58.8}, "B2GP-PLYP-D3(BJ) against ωB97M-V": {"on_each_member's_sign": {"agree": 3, "disagree": 0}, "on_each_pair's_order": {"agree": 3, "disagree": 0}, "mean_difference": 0.0533, "mean_absolute_difference_as_percent_of_the_mean_size": 17.6, "mean_absolute_difference_in_changes_between_members_as_percent_of_their_mean_size": 2.9}, "CCSD(T) against ωB97M-V": {"on_each_member's_sign": {"agree": 2, "disagree": 0}, "on_each_pair's_order": {"agree": 1, "disagree": 0}, "mean_difference": 0.17, "mean_absolute_difference_as_percent_of_the_mean_size": 42.0, "mean_absolute_difference_in_changes_between_members_as_percent_of_their_mean_size": 57.1}}}, {"quantity": "the peak of the total cross section for ionisation by electrons, in Å²", "methods_and_checks": ["The binary-encounter-Bethe (BEB) model, on PySCF's Hartree–Fock orbitals with its threshold moved to DFT's ionisation energy, or on G₀W₀'s levels from ωB97X-D3(BJ). Both have core potentials beyond Ne. On 1 measured peak cross section of a transition metal's compound, BEB on Hartree–Fock's levels is off by 0.30 Å² (2.0%), but that is too few to judge."], "members": [{"member": "HfCp2H", "BEB on Hartree–Fock's levels": 26.9, "BEB on G₀W₀'s levels": 30.4}, {"member": "HfCpH2", "BEB on Hartree–Fock's levels": 16.3, "BEB on G₀W₀'s levels": 18.1}, {"member": "HfH3", "BEB on Hartree–Fock's levels": 6.69, "BEB on G₀W₀'s levels": 7.15}], "agreement": {"BEB on G₀W₀'s levels against BEB on Hartree–Fock's levels": {"on_each_member's_sign": {"agree": 3, "disagree": 0}, "on_each_pair's_order": {"agree": 3, "disagree": 0}, "mean_difference": 1.92, "mean_absolute_difference_as_percent_of_the_mean_size": 11.5, "mean_absolute_difference_in_changes_between_members_as_percent_of_their_mean_size": 15.0}}}, {"quantity": "the mean static electronic polarisability, in Å³", "methods_and_checks": ["ωB97M-V without its VV10 term, in PySCF, with all electrons in x2c-TZVPPall and diffuse functions. The polarisability is the electronic part alone, from the dipole in small static fields. The check that follows covers only the members that are marked as within it. On 16 measured polarisabilities (of hydrides, halides, three metallocenes and OsO4), ωB97M-V is off by a mean of 0.31 Å³ (3.6%), which passes the limit of 6% that was set beforehand, as do its trends."], "members": [{"member": "HfCp2H", "ωB97M-V": 21.5}, {"member": "HfCpH2", "ωB97M-V": 15.3}, {"member": "HfH3", "ωB97M-V": 8.48}]}]}